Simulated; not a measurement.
{"formula": "La4CuZn3", "space_group": "P4/mmm", "property": "optical response and colour of a metal", "method": {"name": "r²SCAN", "program": "dft", "known_error": "In our tests on 21 metals, its reflectance near 633 nm missed the measured one by 4 percentage points in the median, but by 19 to 28 in copper, TiN and AuAl₂, and in an earlier test by 38 in VN."}, "notes": ["The spectrum is that of independent particles, without local fields or spin–orbit coupling. The free electrons' damping isn't calculated, but taken as 0.1 eV. The transitions between bands are smeared by 0.1 eV, and their lifetimes, which would smooth peaks and dips, are left out.", "A reflectance is a flat surface's at normal incidence, and the colour is that of its mirror reflection in daylight. They and ε are means over polarisations. The film is free-standing and has that mean ε, and the sunlight is AM1.5G. The sphere is far smaller than the wavelength, and a value for a range is a mean over photon energy. The dip is the lowest clear local minimum from 390 to 750 nm, and its place is only rough.", "r²SCAN misplaces the f levels of La, so the transitions from or to them are unreliable.", "The lowest plasmon is taken as the first energy at which ε₁ rises through zero with an ε₂ under 2, or under 5 if that zero is sharp. The strongest peak of energy loss can lie far higher. Over 8 eV ε₁ often grazes zero, so the plasmon can be many eV wide, and another zero could have counted. Its energy hasn't been tested against measurement."], "values": {"unscreened_plasma_energy_of_free_electrons_eV": 4.09, "least_unscreened_plasma_energy_over_polarisations_eV": 3.36, "polarisation_of_plasmon_and_onset": "across c", "lowest_plasmon_eV": 11.7, "interband_onset_eV": null, "reflectance_percent": {"450 nm": 63, "550 nm": 61, "633 nm": 57, "650 nm": 57}, "permittivity_at_633_nm": {"ε1": -3.4, "ε2": 20}, "dip_in_reflectance": {"wavelength_nm": 660, "reflectance_percent": 57}, "interband_ε2": {"0.5 eV": 50, "0.75 eV": 31, "1 eV": 26, "1.25 eV": 29, "1.5 eV": 26, "2 eV": 20, "3 eV": 7.7, "5 eV": 6.9}, "plasmonic_quality_−ε1/ε2_at_633_nm": 0.17, "colour_CIELAB": {"L*": 82, "a*": -3, "b*": -1, "C*": 4}, "sunlight_absorbed_by_an_opaque_piece_percent": 38, "daylight_through_a_10_nm_film_percent": 22, "width_of_hyperbolic_range_eV": 0.0, "absorption_of_a_small_sphere_in_water_um2_per_um3": {"400 to 700 nm": 21, "700 to 1350 nm": 5.5}, "mean_interband_ε2_from_800_to_2500_nm": 30}, "structure": {"cell": {"a": 3.738, "c": 14.832}, "sites": [["La", "2g", 0, 0, 0.1195], ["La", "2g", 0, 0, 0.3736], ["Cu", "1c", 0.5, 0.5, 0], ["Zn", "1d", 0.5, 0.5, 0.5], ["Zn", "2h", 0.5, 0.5, 0.2482]], "relaxed_in": "r²SCAN", "starting_structure": "a calculated one from the Alexandria database"}, "ground_state": {"method": "r²SCAN", "program": "dft", "energy_above_hull_meV_per_atom": 14, "magnetic_order": "none"}, "notes_on_the_results": {"notes": ["The free electrons' plasma energy is 4.09 eV (4.4 across c and 3.4 along c). The plasmon is given for light polarised across c, where the crystal conducts best. With the transitions between bands, the lowest plasmon lies at 11.70 eV, where that polarisation's ε₁ rises through zero and ε₂, with the free electrons' part, is 0.32.", "For light polarised across c, the ε₂ of the transitions between bands is already over 1 at 0.3 eV, the lowest energy that is looked at, so no onset is given. A clear window, in which it stays under 1 just above the plasmon, is looked for only where the plasmon lies under 5 eV.", "The absorption of a small sphere of it in water has no strong, clear peak between 0.5 and 5 eV, but rises to 71 μm² per μm³ by 5 eV. The sphere's plasmon needs ε₁ near −3.5 and a small ε₂."]}, "run_times": {"this_property": ["r²SCAN single point with independent-particle optics (8 atoms, 256 k-points, 128-point k-mesh for the optics, 160 bands, k·p interpolation between the k-points): 1.7 min on 4 vCPUs (AMD EPYC)."]}}